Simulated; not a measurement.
{"step": "SiH3CH3* → SiH2CH3* + H*", "covered_by": "I*, 8 in the cell, or 5.9 a nm²", "face": "C54-TiSi₂(111)", "about": "Part of a network of reactions for the thermal atomic layer deposition of TiSi2 on itself. The slab was cut from the crystal at rev-vdW-DF2's lattice (a = 4.805, b = 8.267, c = 8.541 Å), and is 6.9 Å thick, with its lowest 42% of atoms held and Si outermost. In rev-vdW-DF2 it had the lowest surface energy of 26 endings of 9 low-index faces that aren't polar, each in its smallest cell, at chemical potentials midway between those of the film's equilibria with its two neighbouring solids. In rev-vdW-DF2's tests of this slab with Cl, CO and an adatom, a finer k-mesh than the energies' moved an energy of adsorption by up to 0.01 eV (1.1%), a wider cell (where the site was the same) by 0.006 eV (0.5%), and more held layers by 0.04 eV (3.5%), where the percentages are of those energies' mean size. The film is taken to be this form of the crystal, though it may grow in another, or be amorphous.", "method": "Plane-wave PAW DFT in our DFT code. rev-vdW-DF2 made the structures and vibrations, from starts that learned potentials proposed, and r²SCAN+rVV10, optB88-vdW and RPBE are single points on those structures. optB88-vdW is close kin to rev-vdW-DF2, so their agreement shows little. RPBE has no dispersion, so it binds large fragments too weakly, to the slab and to each other. A star marks what is adsorbed. Energies are electronic, with no zero-point energy unless they say so. PET-MAD ran with D3 dispersion. The slab is Ti24Si48, with its lowest 30 atoms held, in a cell of 1.36 nm² by 25 Å, with a dipole correction. Its k-mesh is 2×2 shifted for structures and 3×3 for energies, which are extrapolated from a Gaussian smearing of 0.2 eV. Each energy had a search for lower electronic states. rev-vdW-DF2's also tested for a magnet, and the other methods have spin only where it found one. In a bond or a structure the slab's atoms are marked (s) and the layer's (l), and z is from the slab's highest atom under the layer alone. Atoms count as bonded within 1.22 times the sum of their covalent radii plus 0.1 Å, and hollows of different stacking aren't told apart. Wavenumbers are with the slab held still, so by the reduced mass the stretch of a bond to one of its atoms is too low, by up to about half where that atom is much the lighter. The layer is held still too, so the stretch of a heavy atom's bond to one of its light atoms can be several times too low. The layer's copies are spectators, and whatever the equation names is added to them. Every structure has that same count, which stay whole on the slab but are arranged anew, and its energy is taken against the layer alone, as its own search arranged it, which needn't be the lowest way. What is added can squeeze the spectators into the rest of a small cell, which can cost more than on a wide face at this coverage. Only a metal atom that is added, bare or in a complex, may bond to spectators, and not if one of its ligands is their like. Any other bond to one counts as another species, and so as another step. Whether such a layer would form, or last at a process's temperature, isn't tested here. Each reactant and product is at its lowest found, in a cell of its own with the whole layer. But SiH3CH3* was sought by landing the free molecule, so a lower form may lie behind a barrier. A path may pass through such a form, and the values still count from the given one.", "the_layer_alone_in_rev-vdW-DF2": {"copies_by_their_bonds": {"I to 1 Si and 1 Ti": 6, "I to 1 Si": 2}}, "search": "The learned potential PET-MAD began 18 scans and 40 guesses with the bonds half made, tried tops in 80 further arrangements of the spectators, and refined the lowest. DFT tried 3 of its lowest paths, and a lower one may exist. Moves between sites, of the spectators too, are taken to be faster than the step.", "known_errors": ["Against 15 barriers of small molecules on Ru, Rh, Ir and NiAl, derived from measurements (three are those of functionals that match molecular beams, one of them RPBE), the mean absolute error was 0.41 eV (46% of the mean size) in rev-vdW-DF2, 0.50 (55%) in r²SCAN+rVV10, 0.35 (39%) in optB88-vdW and 0.16 (18%) in RPBE. On average rev-vdW-DF2 put the 7 from the gas 0.56 eV (77%) too low, the 5 splittings on the surface 0.29 eV (31%) too low and the 3 recombinations 0.28 eV (22%) too high. In rev-vdW-DF2, 29 differences between them of over 0.2 eV (0.87 on average) were 58% off, and 86% had the right sign. So rev-vdW-DF2 missed our pass mark (0.2 eV and 25%, with differences under 50% off and 85% right in sign). RPBE met it. Trends between faces are barely tested. No measured case had a halogen, a precursor or a large ligand, or was on Mo or a silicide.", "That check is of clean faces. Among spectators only two values were checked, water's binding among O on Ru and CO's barrier to burning among O on Rh (with 0.44 of a layer, against the measured 0.5), and the mean absolute error was 0.18 eV (20% of the mean size) in rev-vdW-DF2, 0.33 (37%) in r²SCAN+rVV10, 0.18 (21%) in optB88-vdW and 0.27 (30%) in RPBE. These are too few for a pass.", "A lower arrangement may exist. A fragment that is no step's reactant has seldom had such a start.", "Of 161 random states and tops on covered faces, a search twice as long from another seed found one lower by over 0.1 eV for 29 (18%), by 1.12 eV at most, and only a higher one for 25. It found one for 1 of the 2 that had none.", "In 14 random cases with no spin in the narrower cells, VASP's r²SCAN+rVV10 gave the saddles' heights over their two ends within 0.008 eV of this program's on average (1.0% of their mean size), and 0.04 eV at worst."], "outcome": "The top is a saddle that was converged on DFT's forces, with a negative curvature along its mode. DFT relaxations from its two sides gave the structures before and after it. Those could stop at 0.05 eV/Å, so either may be a shelf and no true minimum.", "top_above_the_reactants_eV": {"covered": {"rev-vdW-DF2": 0.75, "r²SCAN+rVV10": 0.73, "optB88-vdW": 0.9, "RPBE": 1.17, "range": "0.44 eV, 50% of their mean size (0.17 eV without RPBE)"}}, "top_above_the_free_molecule_eV": {"covered": {"rev-vdW-DF2": 0.41, "r²SCAN+rVV10": 0.44, "optB88-vdW": 0.45, "RPBE": 1.51, "range": "1.10 eV, 157% of their mean size (0.04 eV without RPBE)", "signs": "agree"}}, "top_above_the_products_eV": {"covered": {"rev-vdW-DF2": 0.99, "r²SCAN+rVV10": 0.83, "optB88-vdW": 0.83, "RPBE": 0.41, "range": "0.58 eV, 76% of their mean size (0.16 eV without RPBE)"}}, "reaction_energy_eV": {"covered": {"rev-vdW-DF2": -0.24, "r²SCAN+rVV10": -0.1, "optB88-vdW": 0.06, "RPBE": 0.76, "range": "1.00 eV, 345% of their mean size (0.30 eV without RPBE)", "signs": "differ"}, "clean": {"rev-vdW-DF2": -0.37, "r²SCAN+rVV10": -0.41, "optB88-vdW": -0.31, "RPBE": -0.3}}, "rates": {"about": "By transition-state theory, at kT/h over the highest in free energy of the top and the two sides, with no tunnelling, diffusion or count of equivalent paths. Where two fragments meet, a constant is per site, and is to be multiplied by both coverages. The adsorbate's atoms vibrate harmonically on a rigid slab, with imaginary modes and those under 50 cm⁻¹ raised to that, which understates the entropy of what is loosely bound. They leave out the layer's own vibrations and the entropy of its arrangements.", "°C": [200, 300, 400], "forward": {"rev-vdW-DF2_zero_point_change_to_the_top_eV": -0.08, "rev-vdW-DF2_prefactor_over_the_top_at_300_°C_per_s": "4.9e+10", "log10_rate_constant_per_s": {"rev-vdW-DF2": [3.6, 4.8, 5.7], "r²SCAN+rVV10": [3.8, 5.0, 5.9], "optB88-vdW": [2.0, 3.5, 4.6], "RPBE": [-0.9, 1.1, 2.5], "range": [4.7, 3.9, 3.4], "range_without_RPBE": [1.8, 1.5, 1.3]}}, "backward": {"rev-vdW-DF2_zero_point_change_to_the_top_eV": -0.08, "rev-vdW-DF2_prefactor_over_the_top_at_300_°C_per_s": "4.4e+12", "log10_rate_constant_per_s": {"rev-vdW-DF2": [2.9, 4.6, 5.8], "r²SCAN+rVV10": [4.6, 6.0, 7.0], "optB88-vdW": [4.5, 6.0, 7.0], "RPBE": [9.1, 9.7, 10.2], "range": [6.2, 5.1, 4.4], "range_without_RPBE": [1.7, 1.4, 1.2]}}, "from_the_gas": {"about": "Of an ideal gas that is trapped at every collision, and then either leaves or takes this step, on 15 sites a nm². It assumes a free way to where the path begins, which may be a ready hole in the layer, so the real chance may be orders of magnitude lower.", "collisions_per_site_and_s_at_10_Pa": [12000.0, 11000.0, 10000.0], "log10_chance_per_collision_if_the_way_in_is_free": {"rev-vdW-DF2": [-8.2, -7.4, -6.8], "r²SCAN+rVV10": [-8.5, -7.7, -7.0], "optB88-vdW": [-8.7, -7.8, -7.1], "RPBE": [-19.9, -17.1, -15.0], "range": [11.7, 9.7, 8.2], "range_without_RPBE": [0.5, 0.4, 0.3]}}}, "in_rev-vdW-DF2": {"apart": {"SiH3CH3*": "it lies clear of the slab", "SiH2CH3*": "Si to 1 Si and 1 Ti; H to 1 Ti", "H*": "H to 1 Si"}, "along_the_path": {"before": {"eV_against_the_top_on_the_structures_mesh": -0.3, "parting_Si5–H7_Å": 1.54, "bonded": "no bond to the slab"}, "top": {"eV_against_the_top_on_the_structures_mesh": 0.0, "parting_Si5–H7_Å": 2.15, "bonded": "Si to 1 Si and 1 Ti; H to 1 Si and 1 Ti; H to 1 Si"}, "after": {"eV_against_the_top_on_the_structures_mesh": -0.02, "parting_Si5–H7_Å": 2.6, "bonded": "Si to 1 Si and 1 Ti; H to 1 Si and 1 Ti; H to 1 Si"}}, "at_the_top": {"bonds_to_the_slab_Å": {"Si5–Si(s)": [2.4], "Si5–Ti(s)": [2.71], "H7–Si(s)": [1.79], "H7–Ti(s)": [1.86], "H8–Si(s)": [1.68]}, "own_bonds_Å": {"C1–H2": 1.1, "C1–H3": 1.1, "C1–H4": 1.1, "C1–Si5": 1.88, "Si5–H6": 1.49, "Si5–H8": 1.71}, "bader_charge_e": -0.68, "bader_charges_e": {"C1": -0.72, "H2": 0.03, "H3": 0.04, "H4": 0.04, "Si5": 1.73, "H6": -0.63, "H7": -0.48, "H8": -0.69}, "work_function_eV": {"the_layer_alone": 4.99, "with_it": 4.99}, "wavenumbers_cm-1": "348i 104 143 156 195 229 264 419 653 680 697 726 752 858 1162 1221 1311 1386 1393 1421 2147 2946 3031 3060", "to_the_nearest_spectators_Å": ["H3–I(l) 3.04", "H8–I(l) 3.13", "H6–I(l) 3.18"], "structure_Å": "C1 0.00 0.00 2.95; H2 -0.83 -0.16 3.65; H3 0.57 -0.93 2.83; H4 0.66 0.78 3.34; Si5 -0.78 0.55 1.33; H6 -1.93 1.46 1.59; H7 0.89 1.43 0.30; H8 -1.71 -0.88 1.32; Ti(s) 0.02 0.86 -1.24; Si(s) -1.50 -1.01 -0.34; Si(s) 1.07 3.17 -0.09; I(l) 0.79 -3.93 2.37; I(l) -3.16 -3.64 1.56; I(l) -3.65 4.13 1.54"}}, "notes": ["SiH3CH3* is bound differently on the clean face (Si to 1 Ti; H to 1 Ti), so the two faces' values are of unlike states.", "The clean face's top is no saddle.", "In RPBE the reactant lies above the free molecule at this structure, so barriers and rates from that state mean little there."], "notes_on_the_results": {"doubts": ["SiH2CH3*, with the layer, moves an atom of the slab by about 1.27 Å, so it doesn't simply lie on the face as that was cut.", "H*, with the layer, moves an atom of the slab by about 1.15 Å, so it doesn't simply lie on the face as that was cut."]}, "run_times": ["a search for a fragment's layers with the learned potential PET-MAD (90 atoms): 1,979 s on 16 vCPUs (AMD EPYC).", "anneals by molecular dynamics, and relaxations with a learned potential, and not DFT (80 atoms): 102 s on one shared H100.", "relaxations with a learned potential, and not DFT (80 atoms): 1 s on one shared H100.", "rev-vdW-DF2 relaxation of a slab in our DFT code, 5 runs (80 atoms): 59 to 98 s each on 16 vCPUs (AMD EPYC).", "rev-vdW-DF2 single point on a slab in our DFT code, with a search for lower electronic states, 4 runs (80 to 88 atoms): 37 to 408 s each on 16 vCPUs (AMD EPYC, Intel Xeon).", "a search for a fragment's poses with the learned potential PET-MAD (80 atoms): 201 s on 16 vCPUs (AMD EPYC).", "a search for a step's saddles with the learned potential PET-MAD, 2 runs (80 to 88 atoms): 864 to 1,191 s each on 16 vCPUs (AMD EPYC).", "a search for a fragment's poses among spectators with the learned potential PET-MAD (88 atoms): 481 s on 16 vCPUs (AMD EPYC).", "rev-vdW-DF2 search for a saddle and its ends in our DFT code, with the learned potential PET-MAD choosing the steps (88 atoms): 589 s on 16 vCPUs (AMD EPYC).", "r²SCAN+rVV10 single point on a slab in our DFT code, with a search for lower electronic states, 2 runs (80 to 88 atoms): 123 to 130 s each on 16 vCPUs (AMD EPYC).", "optB88-vdW single point on a slab in our DFT code, with a search for lower electronic states, 2 runs (80 to 88 atoms): 45 to 111 s each on 16 vCPUs (AMD EPYC, Intel Xeon).", "RPBE single point on a slab in our DFT code, with a search for lower electronic states, 2 runs (80 to 88 atoms): 38 to 40 s each on 16 vCPUs (AMD EPYC, Intel Xeon).", "rev-vdW-DF2 force constants of an adsorbate by finite differences in our DFT code, 2 runs (88 atoms): 305 to 534 s each on 16 vCPUs (AMD EPYC, Intel Xeon)."]}